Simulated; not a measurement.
{"formula": "Rh2AuGa2", "space_group": "P4/mbm", "property": "plasma frequency and Fermi velocity", "method": {"name": "r²SCAN", "program": "The DFT code and BoltzTraP2 26.3.1", "known_error": "In our tests on 28 metals, its plasma frequencies missed the measured ones by 13% in the median and were mostly too high, most of all in the magnets Fe and FeSn, at 1.7 and 2.6 times the measured."}, "notes": ["BoltzTraP2 interpolated the bands from 896 irreducible k-points. The sums over the Fermi surface are at 300 K, without spin–orbit coupling. The plasma frequency is Drude's, unscreened. All electrons are taken to have one mean free path λ, which isn't calculated. Correlations that make electrons heavier are left out."], "structure": {"cell": {"a": 7.124, "c": 2.908}, "sites": [["Rh", "4g", 0.1513, 0.6513, 0], ["Au", "2b", 0, 0, 0.5], ["Ga", "4h", 0.3559, 0.8559, 0.5]], "relaxed_in": "r²SCAN", "starting_structure": "a calculated one from the Alexandria database"}, "values": {"plasma_frequency_eV": 4.89, "rms_fermi_velocity_1e5_m_per_s": 5.66, "resistivity_times_mean_free_path_1e-16_ohm_m2": 12.5, "lowest_plasma_frequency_eV": 4.68, "highest_plasma_frequency_eV": 5.29, "resistivity_times_mean_free_path_along_best_axis_1e-16_ohm_m2": 10.1, "resistivity_times_mean_free_path_along_worst_axis_1e-16_ohm_m2": 14.2}, "ground_state": {"method": "r²SCAN", "program": "dft", "energy_above_hull_meV_per_atom": 106, "magnetic_order": "none"}, "notes_on_the_results": {"notes": ["The plasma frequency is 4.68 eV in the ab plane and 5.29 along c, with a root mean square of 4.89. On their own k-mesh, these sums have 0.42 states per eV and atom at the Fermi level.", "The resistivity times λ is 14.2 × 10⁻¹⁶ Ω m² in the ab plane and 10.1 along c, with a harmonic mean of 12.5."]}, "run_times": {"this_property": ["r²SCAN single point with band energies (10 atoms, 288 k-points, bands at 66 k-points): 40 s on 4 vCPUs (Intel Xeon).", "r²SCAN single point with band energies, 6 runs (10 atoms, 288 k-points): from 8 s (bands at 345 k-points) to 20 s (bands at 320 k-points) on 16 vCPUs, summing to 74 s.", "BoltzTraP2, band interpolation and Boltzmann transport, 4 runs (10 atoms, 8 bands): from 7 s (66 irreducible k-points) to 12 s (896 irreducible k-points) on 4 vCPUs (Intel Xeon), summing to 33 s.", "Together these used 25 vCPU-minutes."]}}